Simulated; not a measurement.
{"formula": "Cs2MnBr5", "space_group": "P4/mmm", "property": "relaxed structure and formation energy", "method": {"name": "r²SCAN+U+rVV10 (U = 1.7 eV on Mn)", "program": "dft", "known_error": "On oxides and halides with a U in our tests, it missed measured formation enthalpies by 0.03 eV per atom and volumes by 2% on average. Its competing phases and elements may have used any of our builds. Put on one zero, their energies agreed within 0.13 meV per atom in nine of ten, but about one magnetic run in fifty ended in another state."}, "notes": ["A learned potential took the relaxation's first steps, and DFT finished it. No distortion of lower symmetry was looked for, except any that an order of spins or orbitals brings, so the crystal may be unstable against one.", "The hull is built from a list of measured and predicted phases of these elements, in the same method. Most of those were relaxed by a learned potential and then loosely by DFT, which in a few left the potential's cell as it was.", "The energies of the metals with a U, and of O₂, F₂ and Cl₂, each have a shift that is fitted to measured formation enthalpies.", "A label such as Br1 counts that element's sites, in the structure's order.", "The formation energy is relative to bcc Cs, Mn's fitted energy and solid Br₂.", "Its gap is called direct or indirect in the zone of the magnetic cell, which is twice as large as the crystal's primitive cell and folds its bands.", "In our tests on five chlorides and bromides, the gap in r²SCAN with a U was up to 1.5 eV too narrow.", "r²SCAN+U+rVV10 can choose the wrong magnetic order, or give one to a crystal that really has none."], "caution": "Some of these results are doubtful; see the notes after them.", "values": {"formation_energy_eV_per_atom": -1.523, "energy_above_hull_meV_per_atom": 36, "band_gap_eV": 0.68, "gap_is_direct": true, "least_direct_gap_eV": 0.68, "density_g_per_cm3": 4.03, "volume_Å3_per_atom": 37.06, "magnetic_order": "antiferromagnetic", "kind_of_order_is_decided_in_this_method": true, "net_moment_μB_per_formula_unit": 0.0, "dimensions_of_bonding": 3, "is_polar": false, "nearest_neighbours_Å": {"Mn–Br": 2.5, "Cs–Br": 3.69}, "neighbours": {"Cs": "10 Br (2 at 3.69 and 8 at 3.77 Å)", "Mn": "6 Br (4 at 2.50 and 2 at 2.72 Å) [MnBr₆ octahedron]", "Br1": "2 Mn at 2.72 Å (180° apart) and 4 Cs at 3.69 Å", "Br2": "1 Mn at 2.50 Å and 4 Cs at 3.77 Å"}, "lowest_mixture_of_other_formulas": [{"formula": "CsMnBr3", "space_group": "P6_3/mmc", "share_of_atoms": 0.625, "formation_energy_eV_per_atom": -1.643, "structure_is_from": "the Materials Project"}, {"formula": "CsBr3", "space_group": "Pnma", "share_of_atoms": 0.25, "formation_energy_eV_per_atom": -1.102, "structure_is_from": "the Materials Project"}, {"formula": "CsBr", "space_group": "Pm-3m", "share_of_atoms": 0.125, "formation_energy_eV_per_atom": -2.06, "structure_is_from": "the Materials Project"}], "energy_above_that_mixture_meV_per_atom": 36}, "structure": {"cell": {"a": 7.379, "c": 5.446}, "sites": [["Cs", "2e", 0, 0.5, 0.5], ["Mn", "1a", 0, 0, 0], ["Br", "1b", 0, 0, 0.5], ["Br", "4j", 0.2396, 0.2396, 0]], "relaxed_in": "r²SCAN+U+rVV10 (U = 1.7 eV on Mn)", "before_relaxation": {"source": "a calculated one, made by putting other elements into a structure from the Materials Project or the Crystallography Open Database and relaxing it with the learned potential PET-OMat", "space_group": "P4/mmm", "cell": {"a": 7.666, "c": 5.469}, "sites": [["Cs", "2e", 0, 0.5, 0.5], ["Mn", "1a", 0, 0, 0], ["Br", "1b", 0, 0, 0.5], ["Br", "4j", 0.23, 0.23, 0]]}}, "notes_on_the_results": {"notes": ["Through its 6 Br, Mn shares corners with 2 Mn (Mn–Br–Mn 180°). That count leaves out Cs.", "Another structure of this formula, one from Alexandria in space group I4mm, lies 7 meV per atom above the crystal.", "Occupations of the d shells' natural orbitals, out of 1 for each spin, with U = 1.7 eV on Mn: Mn, majority 1.00 × 3, 0.99, 0.72 and minority 0.22, 0.15, 0.06, 0.04 × 2.", "The electrons with a U may settle in several states, and this is the lowest that a search found in this cell."]}, "run_times": {"relaxation_and_ground_state": ["r²SCAN+U+rVV10 single point, 10 runs (spin-polarised): from 7 s (8 atoms, 64 k-points, light settings) to 26 s (16 atoms, 32 k-points, light settings) on 4 vCPUs, summing to 2.6 min.", "r²SCAN+U+rVV10 single point, 4 runs (spin-polarised, light settings): from 5 s (16 atoms, 32 k-points) to 29 s (32 atoms, 20 k-points) on 16 vCPUs, summing to 56 s.", "r²SCAN+U+rVV10 search for the lowest filling of the orbitals, 2 runs (spin-polarised, light settings): 17 s (16 atoms, 4 k-points) and 25 s (8 atoms, 8 k-points) on 4 vCPUs.", "r²SCAN+U+rVV10 relaxation, 5 runs (spin-polarised): from 7 s (8 atoms, 54 k-points, 7 steps) to 23 s (16 atoms, 32 k-points, 5 steps) on 16 vCPUs, summing to 63 s.", "r²SCAN+U+rVV10 single point with band energies, 2 runs (16 atoms, 4×4×4 k-mesh, spin-polarised): 12 s (bands at 3 k-points) and 14 s (bands at 37 k-points) on 16 vCPUs.", "Together these used 52 vCPU-minutes."]}}